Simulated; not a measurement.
{"formula": "GeSb2Te4", "space_group": "R3m", "property": "point defect", "of": {"defect": "interstitial H"}, "method": {"name": "DD-RSH-CAM supercell at one k-point, with the atoms held where r²SCAN+rVV10 left them after a search in PBEsol, and corrected for its size", "program": "VASP 6.6.1, with our DFT code for the band gap and the permittivities, and pydefect 0.10.1 for the correction", "known_error": "This sort of defect wasn't checked systematically, but donors' levels deeper than 0.1 eV were 0.4 eV from measured ones on average, and anion vacancies' 0.2 eV."}, "notes": ["Those differ slightly, which adds to the error of any difference between the runs, and can by itself fail a check.", "Charges from +1 to −1 were calculated, in a supercell of 49 atoms whose images lie 11.2 Å apart. There, at one mean-value k-point, away from Γ, VASP relaxed eleven defect structures with PBEsol, and then, with r²SCAN+rVV10, the best at each charge that the defect held. A relaxation stops, often at its first step in the second functional, once it is predicted to gain under 4 meV more in the first or 8 meV in the second, and that gain is counted. One that runs out of steps may have up to 50 meV left. The size correction (after Kumagai and Oba) uses a static permittivity of 23 to 141 by axis, from our DFT code's perturbation theory with r²SCAN. That functional gives this crystal a direct gap of only 0.33 eV, so the permittivity is a rough one, from a coarse k-mesh that avoids the points of high symmetry.", "Only its likeliest places were calculated, so a lower one may have been missed. Only the nearest neighbours are listed, so longer bonds may be left out.", "The remaining notes are on the crystal's structure and ground state.", "Without spin–orbit coupling, a narrow gap in r²SCAN+rVV10 of a compound of Sb, Te, Hg or Tl can be too wide as well as too narrow.", "With spin–orbit coupling a gap in r²SCAN+rVV10 is usually too narrow, so it needn't be nearer the real one than the gap without."], "caution": "Some of these results are doubtful; see the notes after them.", "structure": {"cell": {"a": 4.223, "c": 42.779}, "sites": [["Ge", "3a", 0, 0, 0], ["Sb", "3a", 0, 0, 0.2422], ["Sb", "3a", 0, 0, 0.4816], ["Te", "3a", 0, 0, 0.1081], ["Te", "3a", 0, 0, 0.3663], ["Te", "3a", 0, 0, 0.6164], ["Te", "3a", 0, 0, 0.8624]], "relaxed_in": "r²SCAN+rVV10", "starting_structure": "a calculated one from the Materials Project"}, "values": {"host_band_gap_eV": 0.33, "stable_charges": [1, -1], "further_charges_may_be_stable": true, "transition_levels": [{"charges": "+1/-1", "above_valence_band_eV": 0.07, "below_conduction_band_eV": 0.26}]}, "ground_state": {"method": "r²SCAN+rVV10", "program": "our DFT code", "energy_above_hull_meV_per_atom": 17, "magnetic_order": "none"}, "notes_on_the_results": {"notes": ["VASP then ran DD-RSH-CAM on two of the defect's structures and on the perfect cell, with the atoms held. Those are the states that were stable in r²SCAN or might become so, and the hybrid hasn't tested any other charge. The valence-band top is the perfect cell's highest level, moved by r²SCAN's step from its k-point to the true top, and the gap of 0.3 eV is DD-RSH-CAM's by our DFT code. Spin–orbit coupling is left out, and may narrow that gap by up to a few tenths of an eV. DD-RSH-CAM's share of exact exchange falls from 100% at short range to 2% at long range, which is the inverse of the crystal's electronic permittivity, and is half way between at 0.4 Å.", "As the Fermi level rises through the gap, the defect's charge goes from +1 to −1. (+1/−1) lies 0.07 eV above the valence-band top and 0.26 eV below the conduction-band bottom. It takes more than one electron at once, but there the charge 0 lies 0.07 eV higher by a hydrogen-like estimate, so near that a negative U isn't shown.", "Counting from the valence-band top, the study from r²SCAN+rVV10's energies, in HSE06's gap of 0.4 eV, has (+1/−1) at 0.05 eV. That puts (+1/−1) 0.35 eV below HSE06's conduction-band bottom.", "At a charge of +1, it has 1 Te at 1.69 Å. At a charge of −1, it has 1 Te at 1.75 Å.", "The level (+1/−1) lies so near the valence-band top that the charge +1 may not be stable.", "The remaining notes are on the crystal's structure and ground state.", "The crystal's relaxation moved far from the starting structure.", "Another structure of this formula, one from Alexandria in space group R-3m, lies 9 meV per atom below the crystal."]}, "run_times": {"this_property": ["Our DFT code, r²SCAN DFPT permittivity and Born charges with their ground state (7 atoms, 196 k-points, 3,136-point k-mesh for the density and further k-points of its own for the field's response): 3.6 min on 16 vCPUs (AMD EPYC).", "Our DFT code, RPA@r²SCAN dielectric matrix at one q-point with its ground state (7 atoms, 4 k-points, 919 empty bands, 150 eV screening cutoff): 15 s on 16 vCPUs (AMD EPYC).", "Our DFT code, DD-RSH-CAM single point (7 atoms, 100 k-points): 38 min on 16 vCPUs (AMD EPYC).", "Our DFT code, DD-RSH-CAM's screened stand-in single point with band energies, 5 runs (7 atoms, 100 k-points): from 48 min (bands at 5 k-points) to 83 min (bands at 19 k-points) on 16 vCPUs (AMD EPYC), summing to 5.7 h.", "Our DFT code, r²SCAN single point, 2 runs (7 atoms): 5 s (49 k-points) and 11 s (196 k-points) on 4 vCPUs (AMD EPYC).", "Our DFT code, r²SCAN single point with band energies, 7 runs (7 atoms): from 9 s (100 k-points, bands at 4 k-points) to 18 s (121 k-points, bands at 88 k-points) on 4 vCPUs (AMD EPYC), summing to 84 s.", "Our DFT code, HSE06 single point with band energies, 2 runs (7 atoms, 100 k-points): 30 min (bands at 3 k-points) and 34 min (bands at 5 k-points) on 16 vCPUs (AMD EPYC).", "Our DFT code, r²SCAN DFPT permittivity and Born charges with their ground state (7 atoms, 49 k-points): 7.0 min on 4 vCPUs (AMD EPYC).", "Our DFT code, r²SCAN DFPT Γ-point phonons with their ground state (7 atoms, 49 k-points): 7.3 min on 16 vCPUs (AMD EPYC).", "pydefect, finite-size charge corrections, 13 runs: 2 to 3 s each on 4 vCPUs, summing to 31 s.", "Its runs, timed or not, include those on the perfect crystal, and the semilocal search for the defect's structures."]}}